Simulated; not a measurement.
{"formula": "Mn4Pd7Au", "space_group": "P-1", "property": "relaxed structure and formation energy", "method": {"name": "r²SCAN", "program": "dft", "known_error": "On magnetic metals in our tests, it missed measured formation enthalpies by 0.08 eV per atom and volumes by 2% on average. Its competing phases and elements may have used any of our builds. Put on one zero, their energies agreed within 0.13 meV per atom in nine of ten, but about one magnetic run in fifty ended in another state."}, "notes": ["A learned potential took the relaxation's first steps, and DFT finished it. No distortion of lower symmetry was looked for, except any that an order of spins or orbitals brings, so the crystal may be unstable against one.", "The values with spin–orbit coupling rest on a further run, with no atom moved and the spins started along c. All the others leave it out.", "The hull is built from a list of measured and predicted phases of these elements, in the same method. Most of those were relaxed by a learned potential and then loosely by DFT, which in a few left the potential's cell as it was.", "In our tests the cohesive energies of 22 transition metals missed by 0.4 eV per atom on average, and a compound carries its elements' errors in proportion.", "The states at the Fermi level are averaged over about 0.1 eV.", "A label such as Mn1 counts that element's sites, in the structure's order.", "The formation energy is relative to antiferromagnetic δ-Mn (lower in r²SCAN than its usual form), fcc Pd (ferromagnetic in r²SCAN, unlike the real metal; the moments lower that metal by about 10 meV per Pd atom) and fcc Au.", "Our list of phases has no other structure of this formula, so none was compared.", "r²SCAN can give a metal moments that are too large, or that the real one lacks, and can choose the wrong order.", "r²SCAN's large moments on Mn made several metals' volumes over 5% too large in our tests."], "structure": {"cell": {"a": 4.872, "b": 5.512, "c": 7.251, "alpha": 78.75, "beta": 71.95, "gamma": 89.85}, "sites": [["Mn", "2i", 0.1779, 0.9248, 0.3276], ["Mn", "2i", 0.3296, 0.3346, 0.6687], ["Pd", "1a", 0, 0, 0], ["Pd", "2i", 0.1735, 0.4145, 0.344], ["Pd", "2i", 0.3262, 0.8386, 0.6579], ["Pd", "2i", 0.5008, 0.7507, 0.0031], ["Au", "1c", 0, 0.5, 0]], "relaxed_in": "r²SCAN", "before_relaxation": {"source": "a calculated one from the Alexandria database", "space_group": "P-1", "cell": {"a": 4.947, "b": 5.524, "c": 7.278, "alpha": 78.34, "beta": 72.72, "gamma": 89.75}, "sites": [["Mn", "2i", 0.1852, 0.9276, 0.3239], ["Mn", "2i", 0.3211, 0.3382, 0.6735], ["Pd", "1a", 0, 0, 0], ["Pd", "2i", 0.1786, 0.4152, 0.3463], ["Pd", "2i", 0.3203, 0.8429, 0.6565], ["Pd", "2i", 0.4989, 0.7503, 0.0038], ["Au", "1c", 0, 0.5, 0]]}}, "values": {"formation_energy_eV_per_atom": -0.396, "energy_above_hull_meV_per_atom": 63, "cohesive_energy_eV_per_atom": 4.15, "band_gap_eV": 0.0, "states_at_fermi_level_per_eV_per_atom": 0.44, "unenhanced_sommerfeld_coefficient_mJ_per_K2_per_mol_of_atoms": 1.03, "density_g_per_cm3": 10.64, "volume_Å3_per_atom": 15.1, "magnetic_order": "antiferromagnetic", "kind_of_order_is_decided_in_this_method": true, "net_moment_μB_per_formula_unit": 0.0, "formation_energy_with_spin_orbit_eV_per_atom": -0.396, "band_gap_with_spin_orbit_eV": 0.0, "states_at_fermi_level_with_spin_orbit_per_eV_per_atom": 0.44, "dimensions_of_bonding": 3, "is_polar": false, "nearest_neighbours_Å": {"Mn–Pd": 2.65, "Pd–Au": 2.76}, "neighbours": {"Mn1": "9 Pd at 2.67 to 2.80 Å and 3 Mn (1 at 2.79, 1 at 2.84 and 1 at 2.85 Å) [cuboctahedron]", "Mn2": "8 Pd at 2.65 to 2.83 Å, 1 Au at 2.76 Å and 3 Mn (1 at 2.79, 1 at 2.80 and 1 at 2.85 Å) [cuboctahedron]", "Pd1": "4 Mn (2 at 2.73 and 2 at 2.77 Å), 2 Au at 2.76 Å and 6 Pd (2 at 2.79, 2 at 2.80 and 2 at 2.81 Å) [cuboctahedron]", "Pd2 and Pd3": "6 Mn at 2.65 to 2.83 Å, 5 Pd at 2.70 to 2.85 Å and 1 Au at 2.82 to 2.83 Å [cuboctahedron]", "Pd4": "3 Mn (1 at 2.71, 1 at 2.72 and 1 at 2.74 Å), 7 Pd at 2.74 to 2.85 Å and 2 Au at 2.79 and 2.82 Å [cuboctahedron]", "Au": "10 Pd at 2.76 to 2.83 Å and 2 Mn at 2.76 Å [cuboctahedron]"}, "lowest_mixture_of_other_formulas": [{"formula": "MnPd2", "space_group": "Pnma", "share_of_atoms": 0.5, "formation_energy_eV_per_atom": -0.454, "structure_is_from": "the Materials Project"}, {"formula": "Mn3Pd4Au", "space_group": "P4/mmm", "share_of_atoms": 0.333, "formation_energy_eV_per_atom": -0.492, "structure_is_from": "our own calculations"}, {"formula": "MnPd2Au", "space_group": "P4/mmm", "share_of_atoms": 0.167, "formation_energy_eV_per_atom": -0.409, "structure_is_from": "Alexandria"}], "energy_above_that_mixture_meV_per_atom": 63}, "run_times": {"relaxation_and_ground_state": ["The learned potential PET-OMat, first guess at the structure, which DFT may not use (12 atoms): 5 s on 4 vCPUs (AMD EPYC).", "r²SCAN single point (12 atoms, 54 k-points, spin-polarised): 41 s on 4 vCPUs (Intel Xeon).", "r²SCAN single point, 40 runs (spin-polarised): from 14 s (12 atoms, 240 k-points, light settings) to 82 s (24 atoms, 252 k-points) on 16 vCPUs, summing to 29 min.", "r²SCAN relaxation, 4 runs (spin-polarised): from 43 s (12 atoms, 240 k-points, 5 steps) to 2.0 min (24 atoms, 252 k-points, 4 steps) on 16 vCPUs (Intel Xeon), summing to 4.7 min.", "r²SCAN single point with band energies, 2 runs (24 atoms, 252 k-points, bands at 156 k-points, spin-polarised): 3.3 to 3.5 min each on 16 vCPUs.", "r²SCAN single point with density of states (24 atoms, 60 k-points, 480-point k-mesh for the density of states, spin-polarised): 1.9 min on 16 vCPUs (Intel Xeon).", "r²SCAN+SOC single point with density of states (24 atoms, 60 k-points, 480-point k-mesh for the density of states): 6.3 min on 16 vCPUs (Intel Xeon).", "Together these used 13 vCPU-hours."]}}